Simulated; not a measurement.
{"formula": "Nb2Cr2C3", "space_group": "C2/m", "property": "magnetic moments under pressure", "method": {"name": "r²SCAN, from cells of slightly less and more volume with the shape and atoms relaxed, at 0 K", "program": "dft", "known_error": "In our tests of r²SCAN on three strongly magnetic metals, the net moment's fall with pressure was within 12% of the measured one in two of them, but three times too small in YFe₂, and in 29 crystals whose d ln m/d ln V was 1 or more, another meta-GGA found no magnetic order in half, and typically differed by a factor of two in the rest."}, "notes": ["The remaining notes are on the crystal's structure and ground state.", "r²SCAN can give a metal moments that are too large, or that the real one lacks, and can choose the wrong order."], "values": {"log_moment_slope_with_log_volume": 2.52, "hydrostatic_bulk_modulus_GPa": 226}, "structure": {"cell": {"a": 10.358, "b": 3.085, "c": 5.13, "beta": 108.28}, "sites": [["Nb", "4i", 0.387, 0, 0.1561], ["Cr", "4i", 0.1542, 0, 0.3408], ["C", "2a", 0, 0, 0], ["C", "4i", 0.2456, 0, 0.7432]], "relaxed_in": "r²SCAN", "starting_structure": "a calculated one from the Alexandria database"}, "ground_state": {"method": "r²SCAN", "program": "dft", "energy_above_hull_meV_per_atom": 0, "magnetic_order": "antiferromagnetic"}, "notes_on_the_results": {"notes": ["With 2% less and more volume (steps of 0.02 in ln V), and the shape and atoms relaxed, in the same magnetic order, the pressure changes by +4.76 and −4.29 GPa, which is a bulk modulus of 226 GPa. Each 1% of volume changes a by 0.28%, b by 0.32% and c by 0.36%, and the angles too.", "The integral of the spin density's size, which is 0.49 μB per atom, changes by −5.00% when squeezed and by +5.09% when stretched, so d ln m/d ln V is 2.52."]}, "run_times": {"this_property": ["r²SCAN relaxation in a fixed cell, 7 runs (14 atoms, 576 k-points, spin-polarised): from 37 s (3 steps) to 53 s (4 steps) on 16 vCPUs, summing to 5.5 min."]}}